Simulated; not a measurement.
{"formula": "K2IrCl5·H2O", "space_group": "Pnma", "property": "Mössbauer parameters", "of": {"nucleus": "193Ir"}, "method": {"name": "r²SCAN", "program": "dft", "known_error": "These runs use's own PAW data, which differ from the ground state's."}, "notes": ["Spin–orbit coupling is left out, which can move the gradients at and beside Ir. In our tests it moved some heavy elements' by next to nothing, and Bi's in Bi₂Se₃ by over half.", "Where the asymmetry is near 1, the signs and Vzz's axis say little.", "The remaining notes are on the crystal's structure and ground state.", "In our tests on compounds of Rh, Ir, Pd, Pt or Au with oxygen or a halogen, the gap in r²SCAN was typically 30 to 50% narrower than HSE06's, which may itself be too wide.", "With spin–orbit coupling a gap in r²SCAN is usually too narrow, so it needn't be nearer the real one than the gap without."], "caution": "The crystal's structure or ground state is in some doubt; see the notes after the results.", "values": {"sites": {"Ir": {"isomer_shift_mm_per_s": -2.07, "quadrupole_splitting_mm_per_s": -0.5, "Vzz_1e21_V_per_m2": -2.84, "asymmetry": 0.94, "Vzz_axis": "at 75° to its shortest bond (to O)"}}}, "structure": {"cell": {"a": 13.592, "b": 9.084, "c": 7.57}, "sites": [["K", "8d", 0.1546, 0.0019, 0.1203], ["Ir", "4c", 0.3966, 0.25, 0.1971], ["O", "4c", 0.028, 0.25, 0.4439], ["H", "8d", 0.0383, 0.1634, 0.5191], ["Cl", "4c", 0.2529, 0.25, 0.3647], ["Cl", "4c", 0.3055, 0.25, 0.9304], ["Cl", "4c", 0.4908, 0.25, 0.4589], ["Cl", "8d", 0.101, 0.0094, 0.6998]], "relaxed_in": "r²SCAN", "starting_structure": "a calculated one from the Materials Project"}, "ground_state": {"method": "r²SCAN", "program": "dft", "energy_above_hull_meV_per_atom": 0, "magnetic_order": "none"}, "notes_on_the_results": {"notes": ["The parameters are for atoms at rest. Velocities are for the γ ray of 73 keV. The splitting has the sign of eQVzz, for the ground level's tabulated quadrupole moment Q of +751 mb (Stone, IAEA, INDC(NDS)-0833, 2021).", "By Löwdin's projections in the DFT code, Ir's d orbitals hold 7.60 electrons, and dxy + dx²−y² − (dxz + dyz)/2 − dz² is −0.04, with z along the axis of Vzz. These counts move charge from anions to cations, so they compare only between sites with like neighbours, and to about 0.03 electron. A positive imbalance makes Vzz more positive, but uneven p orbitals, which aren't counted, often outweigh it.", "The isomer shift is against Ir metal, from the density at the nucleus by a straight line that is fitted to the measured shifts of 7 sites. So few sites make the known error itself unsure, and five of them are complex ions, which we calculated in salts of our own choice.", "The remaining notes are on the crystal's structure and ground state.", "The ground state's band edges weren't searched for again with spin–orbit coupling, so its gap with that may be too wide."]}, "run_times": {"this_property": ["r²SCAN single point with electric field gradients (44 atoms, 48 k-points): 2.2 min on 4 vCPUs (Intel Xeon).", "r²SCAN single point (44 atoms, 48 k-points): 34 s on 16 vCPUs (AMD EPYC).", "Together these used 18 vCPU-minutes."]}}